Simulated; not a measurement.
{"formula": "GdAuIn", "space_group": "P-62m", "property": "surface energy and work function", "of": {"face": "(0 0 0 1)", "terminations": ["Au2In3, with Gd3Au at 2.02 Å beneath it as cut", "Gd3Au, with Au2In3 at 2.02 Å beneath it as cut"]}, "method": {"name": "r²SCAN on a slab", "program": "dft", "known_error": "In our r²SCAN tests on four faces of Fe and Ni, work functions were 0.25 to 1.0 eV too low, and Fe's mean surface energy matched measurement; other magnets' are untested."}, "notes": ["The slab was started in the crystal's magnetic order, and no other was tried at the face.", "The surface stress is rough: in our test on one face of a metal, it went from 0.8 to 1.9 N/m with the mesh and the thickness.", "The moments are sizes, for each element's outermost atoms, however deep those lie. Each is within a sphere whose radius is about 0.4 of its atom's shortest bond, so a change in that bond at the face changes the value by that alone.", "The cut breaks 17.4 Gd–In (3.29 to 3.42 Å), 11.6 Gd–Au (3.09 to 3.10 Å) and 5.8 Au–In (2.84 Å) bonds per nm², for the two new faces together.", "The slab's two sides differ, so its energy and stress are their means, and any pair of numbers is in the order of the terminations.", "The slab is bare and stoichiometric. A learned potential (PET-OMat, with Tb for Gd) chose its cut and starting positions, from which r²SCAN relaxed it, with its middle held. A reconstruction may have been missed, and no other thickness was tried.", "The values leave out spin–orbit coupling.", "The remaining notes are on the crystal's structure and ground state.", "r²SCAN can choose the wrong magnetic order in a metal."], "values": {"mean_surface_energy_J_per_m2": 1.25, "work_function_eV": [4.34, 3.14], "mean_tensile_surface_stress_averaged_over_directions_N_per_m": 1.0, "outer_atoms_move_out_from_slab_middle_A": [{"Au": -0.18, "In": 0.11}, {"Gd": -0.13, "Au": -0.03}], "moment_within_spheres_of_topmost_atoms_μB": [{"Gd": 7.1}, {"Gd": 7.16}], "their_moment_within_spheres_in_the_crystal_μB": [{"Gd": 7.13}, {"Gd": 7.13}]}, "structure": {"cell": {"a": 7.729, "c": 4.05}, "sites": [["Gd", "3f", 0.4074, 0, 0], ["Au", "1a", 0, 0, 0], ["Au", "2d", "1/3", "2/3", 0.5], ["In", "3g", 0.7427, 0, 0.5]], "relaxed_in": "r²SCAN", "starting_structure": "a measured one from the Crystallography Open Database", "slab": {"atoms": 54, "thickness_A": 12.1, "surface_cell": {"a": 7.73, "b": 13.38, "gamma": 90.0}}}, "ground_state": {"method": "r²SCAN", "program": "dft", "energy_above_hull_meV_per_atom": 0, "magnetic_order": "antiferromagnetic"}, "run_times": {"this_property": ["The learned potential PET-OMat, first guess at the structure, which DFT may not use (18 atoms): 13 s on 4 vCPUs (AMD EPYC).", "The learned potential PET-OMat, screening and relaxations of candidate slabs, 3 runs (at most 96 atoms): from 52 s (1 face) to 2.8 min (9 faces) on 16 vCPUs, summing to 5.3 min.", "r²SCAN relaxation in a fixed cell, 3 runs (spin-polarised, cell with vacuum): from 2.4 min (36 atoms, 25 k-points, 5 steps) to 5.7 min (54 atoms, 15 k-points, 5 steps) on 16 vCPUs, summing to 12 min.", "r²SCAN single point, 3 runs (spin-polarised): from 10 s (36 atoms, 49 k-points, cell with vacuum) to 12 s (18 atoms, 588 k-points) on one H100 GPU, summing to 32 s.", "r²SCAN single point, 3 runs (spin-polarised): from 4.5 min (36 atoms, 49 k-points, cell with vacuum) to 11 min (18 atoms, 595 k-points) on 16 vCPUs (Intel Xeon), summing to 25 min.", "Together these used 11 vCPU-hours and 32 s of an H100.", "These runs were for 3 cuts of its faces together."]}}